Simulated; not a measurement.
{"formula": "MnWO4", "space_group": "P2/c", "property": "the electronic and static permittivities, Born charges and optical vibrations at Γ", "method": {"name": "the dielectric response, starting from the crystal as relaxed in HSE06+D3", "program": "our DFT code", "run_in": "HSE06+D3", "as_run": ["Our DFT code calculated the response to a field and the vibrations at Γ by perturbation theory in HSE06+D3, for the relaxed crystal, in its magnetic order. The force constants come from a coarser k-mesh than usual, on which soft polar vibrations come out too soft."], "by_quantity": ["birefringence: HSE06+D3, of the electrons alone, at long wavelengths; in size", "refractive index: HSE06+D3, of the electrons alone, at long wavelengths"], "in_general": "Perturbation theory gives the electronic permittivity and, except in most magnets, the Born charges. Where it can't take the ground state's functional, another stands in. Harmonic vibrations give the ions' part. Against measurements, r²SCAN's electronic permittivity was typically 5% off (HSE06's 2%), at worst 31% high or 66% low, and the top frequency 3%. Across 120 crystals, r²SCAN's static permittivity was typically 4% off below 20, and 21% above. Our DFT code gives the electrons' response and force constants. A repeat uses VASP. Our own scripts take slopes where runs give only forces or Berry phases, impose symmetry and sum rules, find the modes, and apply Gonze and Lee's formulas."}, "notes": ["Our DFT code calculated the response to a field and the vibrations at Γ by perturbation theory in HSE06+D3, for the relaxed crystal, in its magnetic order. The force constants come from a coarser k-mesh than usual, on which soft polar vibrations come out too soft."], "caution": "Some of these results are doubtful; see the notes after them.", "structure": {"cell": {"a": 4.782, "b": 5.72, "c": 4.955, "beta": 91.09}, "sites": [["Mn", "2e", 0, 0.1831, 0.25], ["W", "2f", 0.5, 0.6804, 0.25], ["O", "4g", 0.2486, 0.1254, 0.6048], ["O", "4g", 0.2887, 0.3977, 0.0574]], "relaxed_in": "HSE06+D3", "starting_structure": "a measured one from the Crystallography Open Database"}, "values": {"electronic_permittivity": 4.75, "static_permittivity": 14.9, "refractive_index": 2.179, "birefringence": 0.141, "lowest_optical_vibration_at_Γ_in_cm⁻¹": 92, "highest_vibration_at_Γ_without_the_longitudinal_shift_in_cm⁻¹": 911, "highest_vibration_at_Γ_with_the_longitudinal_shift_in_cm⁻¹": 920}, "notes_on_the_results": {"notes": ["Electronic permittivity ε∞, with the ions held: 4.45 along b, and from 4.72 to 5.07 in the plane of a and c, with a mean of 4.75. Well below the gap and above the vibrations, the mean gives a refractive index of 2.179, and the birefringence is 0.141.", "Born charges in e, as means over directions: Mn +2.80 (principal values +2.56, +2.58 and +3.26), W +6.23 (principal values +5.40, +5.89 and +7.39), O1 −2.15 (principal values −4.06, −1.42 and −0.98), O2 −2.36 (principal values −3.80, −2.27 and −1.01).", "Static permittivity, with the ions free and the cell held: 12.2 along b, and from 14.3 to 18.1 in the plane of a and c, with a mean of 14.9. Of the 10.1 that the ions add to the mean, 2.31 comes from the vibration at 278 cm⁻¹ (kinetic energy 83% O and 10% W), 1.15 from that at 201 cm⁻¹ (71% Mn and 20% O) and 1.12 from that at 565 cm⁻¹ (90% O and 10% W). The lowest vibration that adds 0.1 or more is at 148 cm⁻¹ (49% O and 43% Mn), and adds 0.94. The polar vibrations' mean frequency, weighted by what each adds and taken over inverse squares, is 245 cm⁻¹.", "Optical vibrations at Γ, without the longitudinal shift, run from 92 to 911 cm⁻¹, and number 33. The lowest one's kinetic energy is 81% W and 11% Mn, and the highest one's 96% O. With the field that a long polar wave brings, the highest frequency in any direction is 920 cm⁻¹."], "on_the_method": {"caveats": ["D3's coefficients change steeply with this crystal's size, which may have given it a false cell, energy, modulus or magnetic order."]}}, "run_times": {"this_calculation": ["Our DFT code, HSE06+D3 DFPT Γ-point phonons with their ground state (24 atoms, 18 k-points, spin-polarised): 35 min on 32 vCPUs (AMD EPYC).", "Our DFT code, HSE06 single point (24 atoms, 18 k-points, spin-polarised): 1.8 min on 16 vCPUs (AMD EPYC).", "Our DFT code, HSE06 DFPT permittivity and Born charges with their ground state (24 atoms, 18 k-points, spin-polarised): 9.6 min on 32 vCPUs (AMD EPYC).", "Together these used 24 vCPU-hours."]}}